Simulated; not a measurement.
{"formula": "Sr2Mg12Al7", "space_group": "P-3", "property": "orbital make-up of the electronic states", "method": {"name": "r²SCAN, with Löwdin's projections of the states", "program": "our DFT code", "known_error": "In our tests on 61 crystals, our DFT code and VASP agreed within 0.05 eV on a centre and 1 point on a share nine times in ten, but another choice of orbitals often changes a share by 10 to 60% of itself, and typically moves a centre by 0.1 eV, or by 0.3 for an early metal's d and 0.7 for a metal's p."}, "notes": ["Our DFT code projects the states on free atoms' orbitals, made orthogonal by Löwdin's method, and our own script averages over energy, so counts and shares are approximate.", "A shell's centre is the mean energy of the middle 80% of its filled states, over all its element's atoms, and its marks are the means around their 10% and 90% points. Its count includes its share of the bonds, so a formally empty shell has one too.", "Energies are from the Fermi level, and states are counted down to −17 eV. A shell may have gaps between its marks, so its centre is a mean and needn't be a level. Weight in a distant band can pull a mark far out, and the centre too.", "Densities of states are of both spins, and are converged to about 5%, except beside narrow peaks and in dips. Those at the Fermi level are averaged over about 0.1 eV, so beside a steep edge they take in its tail.", "The rest of the states lies in shells that aren't named, such as most elements' outer s, or in no orbital, as between the atoms. Most metals' empty p shells aren't projected on, so their neighbours' counts and shares take in part of that weight.", "The empty d shell of Sr is projected on for the shares, and not for the counts.", "The d shell of Sr is wide enough to take in part of the neighbours' states, so its weight at the Fermi level can be too high."], "caution": "The crystal's structure or ground state is in some doubt; see the notes after the results.", "structure": {"cell": {"a": 12.646, "c": 3.412}, "sites": [["Sr", "2d", "1/3", "2/3", 0.2454], ["Mg", "6g", 0.0693, 0.4489, 0.7497], ["Mg", "6g", 0.0816, 0.2454, 0.2561], ["Al", "1a", 0, 0, 0], ["Al", "6g", 0.1312, 0.7126, 0.7464]], "relaxed_in": "r²SCAN", "starting_structure": "a calculated one from the Alexandria database"}, "values": {"filled_shells": {"Al 3p": {"electrons_per_atom": 3.4, "centre_eV": -2.16, "lower_mark_eV": -4.9, "upper_mark_eV": -0.5}}, "states_at_the_fermi_level_per_eV_per_atom": 0.36, "mean_states_per_eV_per_atom_in_ranges_from_the_fermi_level": {"−1.5 to 0 eV": 0.42, "−0.3 to 0 eV": 0.38, "0 to 0.3 eV": 0.32, "0 to 1.5 eV": 0.4}, "shares_at_the_fermi_level_percent": {"Al 3p": 48, "Sr 4d": 13, "the rest": 39}, "states_at_the_fermi_level_per_eV_per_atom_of_its_element": {"Sr 4d": 0.48, "Al 3p": 0.53}}, "ground_state": {"method": "r²SCAN", "program": "our DFT code", "energy_above_hull_meV_per_atom": 97, "magnetic_order": "none"}, "notes_on_the_results": {"notes": ["Within 1.5 eV of the Fermi level the density of states, per eV and atom and averaged over about 0.1 eV, is highest (0.52) at −1.25 eV. Within 1.5 eV of the Fermi level it is lowest (0.27) at +0.25 eV.", "The remaining notes are on the crystal's structure and ground state.", "The crystal's relaxation moved far from the starting structure."]}, "run_times": {"this_property": ["Our DFT code, r²SCAN single point with density of states, 2 runs (21 atoms, 160 k-points, 684-point k-mesh for the density of states): 59 s to 1.7 min each on 16 vCPUs (Intel Xeon).", "Of these, the runs added for the analysis of the shells (methods run: r²SCAN) used 16 vCPU-minutes.", "Of these, the runs added for the analysis of the Fermi level (methods run: r²SCAN) used 27 vCPU-minutes.", "A calculation may also rest on runs that weren't added for it."]}}